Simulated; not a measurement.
{"formula": "NpO2(IO3)", "space_group": "Pna2_1", "property": "orbital make-up of the electronic states", "method": {"name": "r²SCAN, with Löwdin's projections of the states", "program": "our DFT code", "known_error": "In our tests on 61 crystals, our DFT code and VASP agreed within 0.05 eV on a centre and 1 point on a share nine times in ten, but another choice of orbitals often changes a share by 10 to 60% of itself, and typically moves a centre by 0.1 eV, or by 0.3 for an early metal's d and 0.7 for a metal's p."}, "notes": ["Our DFT code projects the states on free atoms' orbitals, made orthogonal by Löwdin's method, and our own script averages over energy, so counts and shares are approximate.", "A shell's centre is the mean energy of the middle 80% of its filled states, over all its element's atoms, and its marks are the means around their 10% and 90% points. Its count includes its share of the bonds, so a formally empty shell has one too.", "What a shell has below the lowest energy that is counted, as in the 2s bands of N, O and F, is left out, so its count can be short.", "Energies are from the valence-band top, and states are counted down to −12 eV. A shell may have gaps between its marks, so its centre is a mean and needn't be a level. Weight in a distant band can pull a mark far out, and the centre too.", "In reality the 5f states of Np are much changed by spin–orbit coupling and by correlation, which are left out, so their figures are only a rough guide.", "The shares of the highest filled and the lowest empty state are means over any states that are degenerate with them. Those within 0.3 eV can differ, since a flatter band nearby can outweigh that state.", "The rest of the states lies in shells that aren't named, such as most elements' outer s, or in no orbital, as between the atoms. Most metals' empty p shells aren't projected on, so their neighbours' counts and shares take in part of that weight.", "The d shell of Np is wide enough to take in part of the neighbours' states, so its weight in the filled states can be too high.", "These states are calculated without spin–orbit coupling, which would split I 5p.", "The remaining notes are on the crystal's structure and ground state.", "A partly filled 5f shell has several states in r²SCAN, and a calculation can end in one that is up to 0.1 eV per atom above the lowest, with another gap and another ranking of the magnetic orders.", "The ground state's moments on neptunium are the spins alone, without the orbital moments that spin–orbit coupling brings. The real moments on neptunium, and their order, may be quite different, or they may vanish.", "r²SCAN puts the filled 5f levels of neptunium too high and the empty ones too low, so the real gap may be much wider than r²SCAN's, as it was by 1.5 to 2 eV in our tests of three dioxides.", "With spin–orbit coupling a gap in r²SCAN is usually too narrow, so it needn't be nearer the real one than the gap without.", "r²SCAN can choose the wrong magnetic order, or give one to a crystal that really has none."], "caution": "The crystal's structure or ground state is in some doubt; see the notes after the results.", "structure": {"cell": {"a": 13.911, "b": 6.029, "c": 5.582}, "sites": [["Np", "4a", 0.0296, 0.249, 0], ["I", "4a", 0.2184, 0.509, 0.491], ["O", "4a", 0.0126, 1.0062, 0.1931], ["O", "4a", 0.0459, 0.49, 0.7896], ["O", "4a", 0.141, 0.7395, 0.4189], ["O", "4a", 0.1739, 0.3133, 0.2701], ["O", "4a", 0.176, 0.1012, 0.83]], "relaxed_in": "r²SCAN", "starting_structure": "a measured one from the Crystallography Open Database"}, "values": {"filled_shells": {"Np 6d": {"electrons_per_atom": 1.4, "centre_eV": -4.35, "lower_mark_eV": -6.4, "upper_mark_eV": -2.9}, "Np 5f": {"electrons_per_atom": 3.8, "centre_eV": -1.35, "lower_mark_eV": -3.7, "upper_mark_eV": 0.0}, "I 5p": {"electrons_per_atom": 2.1, "centre_eV": -6.4, "lower_mark_eV": -7.1, "upper_mark_eV": -3.7}, "O 2p": {"electrons_per_atom": 4.6, "centre_eV": -3.56, "lower_mark_eV": -6.3, "upper_mark_eV": -2.2}}, "shares_within_0.3_eV_of_the_valence_band_top_percent": {"Np 5f": 95, "O 2p": 3, "Np 6d": 1, "the rest": 1}, "shares_within_0.3_eV_of_the_conduction_band_bottom_percent": {"Np 5f": 92, "O 2p": 3, "I 5p": 2, "Np 6d": 1, "the rest": 1}, "shares_of_the_highest_filled_state_percent": {"Np 5f": 93, "O 2p": 5, "Np 6d": 1, "the rest": 1}, "shares_of_the_lowest_empty_state_percent": {"Np 5f": 90, "I 5p": 4, "O 2p": 3, "Np 6d": 1, "the rest": 2}, "other_spins_edge_below_the_valence_band_top_eV": 1.48, "other_spins_edge_above_the_conduction_band_bottom_eV": 0.26, "top_and_bottom_have_opposite_spins": false}, "ground_state": {"method": "r²SCAN", "program": "our DFT code", "energy_above_hull_meV_per_atom": 2, "magnetic_order": "ferromagnetic", "kind_of_order_is_decided_in_this_method": false}, "notes_on_the_results": {"notes": ["The remaining notes are on the crystal's structure and ground state.", "The magnetic order is undecided, since the lowest states are too close to rank with confidence."]}, "run_times": {"this_property": ["Our DFT code, r²SCAN single point with density of states (28 atoms, 60 k-points, 360-point k-mesh for the density of states, spin-polarised): 6.6 min on 16 vCPUs (AMD EPYC)."]}}